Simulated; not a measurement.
{"step": "AlH(CH3)* → AlH* + CH3*", "face": "D0₂₃-ZrAl₃(110)", "about": "Part of a network of reactions for the thermal atomic layer deposition of ZrAl3 on itself. The slab was cut from the crystal at rev-vdW-DF2's lattice (a = 4.007, c = 17.296 Å), and is 8.6 Å thick, with its lowest 57% of atoms held and Al outermost. In rev-vdW-DF2 it had the lowest surface energy of 26 endings of 5 low-index faces that aren't polar, each in its smallest cell, at chemical potentials midway between those of the film's equilibria with its two neighbouring solids. In rev-vdW-DF2's tests of this slab with Cl, CO and an adatom, a finer k-mesh than the energies' moved an energy of adsorption by up to 0.03 eV (1.9%), a wider cell (where the site was the same) by 0.01 eV (0.7%), and more held layers by 0.05 eV (3.6%), where the percentages are of those energies' mean size. The film is taken to be this form of the crystal, though it may grow in another, or be amorphous.", "method": "Plane-wave PAW DFT in our DFT code. rev-vdW-DF2 made the structures and vibrations, from starts that learned potentials proposed, and r²SCAN+rVV10, optB88-vdW and RPBE are single points on those structures. optB88-vdW is close kin to rev-vdW-DF2, so their agreement shows little, and RPBE has no dispersion, so it binds large fragments too weakly. A star marks what is adsorbed. Each fragment is alone in its cell on a clean face, where a film that grows is crowded and rough. Energies are electronic, with no zero-point energy unless they say so. The slab is Al66Zr18, with its lowest 48 atoms held, in a cell of 1.47 nm² by 25 Å, with a dipole correction. Its k-mesh is 2×2 shifted for structures and 3×3 shifted for energies, which are extrapolated from a Gaussian smearing of 0.2 eV. Each energy had a search for lower electronic states. rev-vdW-DF2's also tested for a magnet, and the other methods have spin only where it found one. Wavenumbers are with the slab held still, so by the reduced mass the stretch of a bond to one of its atoms is too low, by up to about half where that atom is much the lighter. Reactants and products are each at their lowest found, and apart, from runs that aren't among those timed here. Atoms count as bonded within 1.22 times the sum of their covalent radii plus 0.1 Å, and hollows of different stacking aren't told apart.", "search": "The learned potential PET-MAD began 18 scans and 40 guesses with the bonds half made, and refined the lowest, which it also tried at 24 other places. Another learned potential climbed from 32 copies of the lowest tops. DFT tried 2 of the lowest paths, and a lower one may exist. Moves between sites and conformers are taken to be faster than the step. One calculator jumped between all these structures, which is the likely cause of any warning on its trajectory's energy.", "known_errors": ["Against 15 barriers of small molecules on Ru, Rh, Ir and NiAl, derived from measurements (three are those of functionals that match molecular beams, one of them RPBE), the mean absolute error was 0.41 eV (46% of the mean size) in rev-vdW-DF2, 0.50 (55%) in r²SCAN+rVV10, 0.35 (39%) in optB88-vdW and 0.16 (18%) in RPBE. On average rev-vdW-DF2 put the 7 from the gas 0.56 eV (77%) too low, the 5 splittings on the surface 0.29 eV (31%) too low and the 3 recombinations 0.28 eV (22%) too high. In rev-vdW-DF2, 29 differences between them of over 0.2 eV (0.87 on average) were 58% off, and 86% had the right sign. So rev-vdW-DF2 missed our pass mark (0.2 eV and 25%, with differences under 50% off and 85% right in sign). RPBE met it. Trends between faces are barely tested. No measured case had a halogen, a precursor or a large ligand, or was on Mo or a silicide.", "In all 26 whole reactions that were checked against tabulated enthalpies (of metal halides, carbonyls and RuO₄), all four methods put the way from the gaseous precursor to the film too far uphill, by a mean 1.6 to 1.9 eV a molecule (47% to 57% of the mean size). Their spread doesn't show this error, and how it's shared among the steps is unknown.", "A random 162 steps were searched again on PET-MAD alone, about three times as hard and from another seed. In rev-vdW-DF2 its top was over 0.1 eV lower (about 14% of a typical barrier) in 24, and that much higher in 11. Only 10 of the lower ones were converged saddles that lead to the products, and those were at most 0.5 eV lower.", "As a test of the program alone, VASP made r²SCAN+rVV10 single points on the same structures for 1099 steps of smaller fragments without spin. Its barriers differed from our DFT code's by a mean 0.004 eV (0.6% of their mean size), and by at most 0.03."], "outcome": "The top is a saddle that was converged on DFT's forces, with a negative curvature along its mode. DFT relaxations from its two sides gave the structures before and after it. Those could stop at 0.05 eV/Å, so either may be a shelf and no true minimum.", "top_above_the_reactants_eV": {"rev-vdW-DF2": 0.54, "r²SCAN+rVV10": 0.62, "optB88-vdW": 0.54, "RPBE": 0.63, "range": "0.09 eV, 15% of their mean size (0.08 eV without RPBE)"}, "reaction_energy_eV": {"rev-vdW-DF2": 0.4, "r²SCAN+rVV10": 0.42, "optB88-vdW": 0.39, "RPBE": 0.41, "range": "0.03 eV, 7% of their mean size (0.03 eV without RPBE)", "signs": "agree"}, "rates": {"about": "By transition-state theory, at kT/h over the highest in free energy of the top and the two sides, with no tunnelling, diffusion or count of equivalent paths. Where two fragments meet, a constant is per site, and is to be multiplied by both coverages. The adsorbate's atoms vibrate harmonically on a rigid slab, with imaginary modes and those under 50 cm⁻¹ raised to that, which understates the entropy of what is loosely bound.", "°C": [200, 300, 400], "forward": {"rev-vdW-DF2_zero_point_change_to_the_top_eV": -0.03, "rev-vdW-DF2_prefactor_over_the_top_at_300_°C_per_s": "2.3e+12", "log10_rate_constant_per_s": {"rev-vdW-DF2": [6.9, 7.9, 8.6], "r²SCAN+rVV10": [6.1, 7.2, 8.0], "optB88-vdW": [6.9, 7.9, 8.6], "RPBE": [5.9, 7.1, 7.9], "range": [1.0, 0.8, 0.7], "range_without_RPBE": [0.8, 0.7, 0.6]}}, "backward": {"rev-vdW-DF2_zero_point_change_to_the_top_eV": 0.0, "rev-vdW-DF2_prefactor_over_the_top_at_300_°C_per_s": "1.3e+12", "log10_rate_constant_per_s": {"rev-vdW-DF2": [10.6, 10.8, 11.0], "r²SCAN+rVV10": [10.0, 10.3, 10.6], "optB88-vdW": [10.5, 10.7, 11.0], "RPBE": [9.7, 10.1, 10.4], "range": [0.9, 0.7, 0.6], "range_without_RPBE": [0.6, 0.5, 0.4]}}}, "in_rev-vdW-DF2": {"apart": {"AlH(CH3)*": "Al to 3 Al and 1 Zr; H to 1 Al", "AlH*": "Al to 5 Al", "CH3*": "C to 1 Al"}, "along_the_path": {"before": {"eV_against_the_top_on_the_structures_mesh": -0.02, "parting_Al1–C2_Å": 2.19, "bonded": "Al to 3 Al and 1 Zr; C to 1 Al"}, "top": {"eV_against_the_top_on_the_structures_mesh": 0.0, "parting_Al1–C2_Å": 2.62, "bonded": "Al to 4 Al and 1 Zr; C to 1 Al"}, "after": {"eV_against_the_top_on_the_structures_mesh": -0.01, "parting_Al1–C2_Å": 3.03, "bonded": "Al to 4 Al and 1 Zr; C to 1 Al"}}, "at_the_top": {"bonds_to_the_slab_Å": {"Al1–Zr(s)": [2.71], "Al1–Al(s)": [2.78, 2.87, 3.01, 3.04], "C2–Al(s)": [2.07]}, "own_bonds_Å": {"C2–H3": 1.1, "C2–H4": 1.1, "C2–H5": 1.1, "Al1–H6": 1.59}, "bader_charge_e": -0.75, "bader_charges_e": {"Al1": 0.71, "C2": -0.79, "H3": 0.02, "H4": -0.0, "H5": 0.01, "H6": -0.69}, "work_function_eV": {"clean": 4.21, "with_it": 4.31}, "d_band_centre_of_the_bonded_atoms_when_clean_eV": 1.24, "largest_move_of_a_slab_atom_Å": 0.31, "wavenumbers_cm-1": "54i 93 102 128 150 263 359 406 550 567 627 1175 1382 1398 1839 2907 2966 2991", "structure_Å": "Al1 0.00 0.00 1.18; C2 2.46 -0.25 2.05; H3 3.54 -0.39 2.20; H4 2.22 0.71 2.54; H5 1.96 -1.06 2.61; H6 -0.43 -0.18 2.71; Zr(s) -0.20 0.22 -1.51; Al(s) -0.68 2.70 0.04; Al(s) -2.71 0.70 -0.01; Al(s) 2.49 -0.31 -0.02; Al(s) 0.37 -2.41 -0.32"}}, "run_times": ["a search for a fragment's poses with the learned potential PET-MAD (90 atoms): 244 s on 16 vCPUs (Intel Xeon).", "a search for a step's saddles with the learned potential PET-MAD (90 atoms): 964 s on 16 vCPUs (Intel Xeon).", "rev-vdW-DF2 search for a saddle and its ends in our DFT code, with the learned potential PET-MAD choosing the steps (90 atoms): 391 s on 16 vCPUs (AMD EPYC).", "rev-vdW-DF2 relaxation of a slab in our DFT code (84 atoms): 34 s on 16 vCPUs (Intel Xeon).", "rev-vdW-DF2 single point on a slab in our DFT code, with a search for lower electronic states, 3 runs (84 to 90 atoms): 63 to 272 s each on 16 vCPUs (AMD EPYC, Intel Xeon).", "r²SCAN+rVV10 single point on a slab in our DFT code, with a search for lower electronic states, 2 runs (84 to 90 atoms): 99 to 117 s each on 16 vCPUs (AMD EPYC).", "optB88-vdW single point on a slab in our DFT code, with a search for lower electronic states, 2 runs (84 to 90 atoms): 55 to 56 s each on 16 vCPUs (AMD EPYC).", "RPBE single point on a slab in our DFT code, with a search for lower electronic states, 2 runs (84 to 90 atoms): 31 to 38 s each on 16 vCPUs (AMD EPYC).", "searches for saddles and their ends with a learned potential, and not DFT (90 atoms): 35 s on one shared H100.", "rev-vdW-DF2 force constants of an adsorbate by finite differences in our DFT code (90 atoms): 873 s on 16 vCPUs (Intel Xeon)."]}